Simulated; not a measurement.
{"formula": "MgTa5Ir6", "space_group": "Immm", "property": "electric field gradients and quadrupole couplings", "method": {"name": "r²SCAN", "program": "dft", "known_error": "These runs use's own PAW data, which differ from the ground state's."}, "notes": ["The gradients are for atoms at rest. Vzz is the tensor's principal value of largest size. A coupling is the size of eQVzz/h, for the isotope's tabulated quadrupole moment Q (Stone, IAEA, INDC(NDS)-0833, 2021). A site's number counts its element's sites in the structure's order.", "Spin–orbit coupling is left out, which can move the gradients at and beside Ta and Ir. In our tests it moved some heavy elements' by next to nothing, and Bi's in Bi₂Se₃ by over half."], "caution": "Some of these results are doubtful; see the notes after them.", "values": {"sites": {"Mg": {"Vzz_1e21_V_per_m2": -0.69, "asymmetry": 0.09, "isotope": "25Mg", "quadrupole_coupling_size_MHz": 3.3, "highest_NQR_line_MHz": 0.989}, "Ta1": {"Vzz_1e21_V_per_m2": 1.38, "asymmetry": 0.13, "isotope": "181Ta", "quadrupole_coupling_size_MHz": 106, "highest_NQR_line_MHz": 22.7}, "Ta2": {"Vzz_1e21_V_per_m2": -9.85, "asymmetry": 0.14, "isotope": "181Ta", "quadrupole_coupling_size_MHz": 755, "highest_NQR_line_MHz": 161}, "Ta3": {"Vzz_1e21_V_per_m2": -3.11, "asymmetry": 0.35, "isotope": "181Ta", "quadrupole_coupling_size_MHz": 238, "highest_NQR_line_MHz": 50.4}, "Ir1": {"Vzz_1e21_V_per_m2": -8.85, "asymmetry": 0.2, "Vzz_axis": "along b", "isotope": "191Ir", "quadrupole_coupling_size_MHz": 175, "highest_NQR_line_MHz": 87.9}, "Ir2": {"Vzz_1e21_V_per_m2": 6.33, "asymmetry": 0.73, "Vzz_axis": "along its bonds to Mg and Ta", "isotope": "191Ir", "quadrupole_coupling_size_MHz": 125, "highest_NQR_line_MHz": 67.7}}}, "structure": {"cell": {"a": 4.204, "b": 7.255, "c": 12.335}, "sites": [["Mg", "2a", 0, 0, 0], ["Ta", "2d", 0.5, 0, 0.5], ["Ta", "4i", 0, 0, 0.3559], ["Ta", "4j", 0.5, 0, 0.1809], ["Ir", "4h", 0, 0.2793, 0.5], ["Ir", "8l", 0, 0.2334, 0.1687]], "relaxed_in": "r²SCAN", "starting_structure": "a calculated one from the Alexandria database"}, "ground_state": {"method": "r²SCAN", "program": "dft", "energy_above_hull_meV_per_atom": 5, "magnetic_order": "none"}, "notes_on_the_results": {"notes": ["By Löwdin's projections in the DFT code, Ir1's d orbitals hold 8.01 electrons, and dxy + dx²−y² − (dxz + dyz)/2 − dz² is +0.01, with z along the axis of Vzz; Ir2's d orbitals hold 7.98 electrons, and dxy + dx²−y² − (dxz + dyz)/2 − dz² is −0.05, with z along the axis of Vzz. These counts move charge from anions to cations, so they compare only between sites with like neighbours, and to about 0.03 electron. A positive imbalance makes Vzz more positive, but uneven p orbitals, which aren't counted, often outweigh it.", "The gradient at Ir1 and Ir2 is less sure than the known error says.", "At Mg, Ta1, Ta2 and Ta3, a coarser mesh of k-points may change the gradient by up to a quarter, or by 0.04 × 10²¹ V/m² where it is small."]}, "run_times": {"this_property": ["r²SCAN single point with electric field gradients (12 atoms, 1,080 k-points): 2.0 min on 4 vCPUs (Intel Xeon).", "r²SCAN single point with electric field gradients on a coarser k-mesh as a check (12 atoms, 480 k-points): 54 s on 4 vCPUs (Intel Xeon).", "r²SCAN single point (12 atoms, 480 k-points): 18 s on 16 vCPUs (AMD EPYC).", "Together these used 17 vCPU-minutes."]}}